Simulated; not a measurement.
{"material": "amorphous Ge₃₄As₃₃Se₃₃", "family": "selector and phase-change alloys", "design": {"base": "Ge", "second": "Se", "second_percent": 33, "third": "As", "third_percent": 33, "fourth": null, "fourth_percent": 0}, "nominal_atomic_percent": {"As": 33.0, "Ge": 34.0, "Se": 33.0}, "method": "One cell of this glass, which learned potentials quenched from the melt and DFT then relaxed. One cell's values scatter about the glass's. The melts were cooled under a load, which was chosen to bring six trial glasses near their measured densities. So fast a quench leaves more disorder than a real glass has, and the composition may really crystallise or unmix. VASP then calculated the cells in r²SCAN+rVV10 at one k-point, without spin. A cell counts as relaxed if no force is over 0.15 eV/Å. A learned potential proposes how the ions follow a strain or a field, and directions in which it slides are pinned. That can leave one cell's modulus a fifth too high. The moduli are Voigt's averages, an upper bound. Neighbours are counted within 0.4 Å of the sum of their covalent radii but not across four-membered rings, and their means are over the atoms. The mean bond length averages each kind of bond's median. The formation energy is from the elements' crystals and molecules, whose runs had their own cutoff and k-meshes, with no correction. The electrons' responses are plain r²SCAN's. The spectrum is of independent electrons on a finer mesh, with the empty bands raised by HSE06's shift. Tauc's line is fitted where α is 100,000 to 400,000 per cm. The index is at 1550 nm, from that spectrum alone. The index leaves out the defects' absorption, below the Tauc gap or under 0.25 eV in r²SCAN. A nearly gapless cell's index can be a fifth from the others'.", "check_against_measurements": {"summary": "Against measurements on chalcogenide films and glasses, this method's mean error, and its root-mean-square error in a change, were: density 3% low and 4% (32 cases, and 1 with no value); Young's modulus 14% low and 20% (32 cases); index 7% high and 11% (18 cases); dielectric constant κ 4% high and 24% (8 cases, and 2 with no value); Tauc gap 22% low and 29% (27 cases). Over amorphous materials of all sorts, they were 1% high and 2% for 50 bond lengths, and 1% high and 13% for 53 coordination numbers. Between like materials the Tauc gap did no better than predicting no change. There were too few cases to judge dielectric constant κ. No formation energy or thermal conductivity was compared.", "properties": {"density": {"bar": "met", "least_change_taken_as_resolved": "10%"}, "Young's modulus": {"bar": "missed, with an error in a change of 20%, against a bar of 13% and 44% for predicting no change", "least_change_taken_as_resolved": "22%"}, "refractive index": {"bar": "missed, with an error in a change of 11%, against a bar of 3.5% and 22% for predicting no change", "least_change_taken_as_resolved": "13%"}, "mean bond length": {"bar": "missed, with an error in a change of 2.7% among films, against a bar of 2% and 22% for predicting no change", "least_change_taken_as_resolved": "4%"}, "mean coordination number": {"bar": "missed, with an error in a change of 13% (15% among films), against a bar of 10% and 69% for predicting no change", "least_change_taken_as_resolved": "17%"}}, "failed": {"Tauc gap, between like materials": "an error in a change of 29%, against a bar of 9% and 24% for predicting no change"}}, "atoms_in_the_cell": {"As": 34, "Ge": 35, "Se": 34}, "density_g_per_cm3": 4.757, "youngs_modulus_gpa": 30.056, "mean_coordination": 3.01, "mean_bond_length_angstrom": 2.458, "formation_energy_ev_per_atom": -0.035, "refractive_index": 3.814, "tauc_gap_ev": 0.86, "bulk_modulus_gpa": 20.523, "shear_modulus_gpa": 11.966, "hse06_gap_between_levels_at_gamma_ev": 0.628, "failures": ["It gave no response to a field. The electrons didn't reach self-consistency."], "structure_from_the_learned_potential": {"cubic_cell_side_angstrom": 13.941, "positions_angstrom": {"As": [[2.909, 7.084, 2.795], [0.665, 11.214, 6.838], [1.849, 4.534, 0.432], [3.542, 10.425, 0.769], [10.589, 0.862, 6.02], [10.333, 1.676, 9.963], [5.944, 8.364, 9.148], [7.51, 2.269, 13.39], [0.496, 11.043, 10.427], [1.335, 8.858, 6.953], [12.129, 11.124, 6.477], [7.558, 13.15, 8.084], [13.424, 7.825, 8.26], [0.754, 12.459, 0.557], [5.336, 13.277, 11.934], [11.998, 3.499, 12.723], [8.919, 11.579, 4.999], [7.243, 0.77, 1.373], [11.842, 8.663, 6.501], [8.276, 6.614, 1.981], [9.075, 1.423, 2.878], [1.159, 5.361, 2.679], [13.804, 7.954, 5.124], [5.466, 8.897, 1.201], [0.242, 9.8, 3.483], [10.983, 11.618, 8.683], [12.925, 5.165, 11.207], [10.182, 6.994, 12.366], [12.616, 9.429, 9.926], [7.344, 0.708, 11.496], [9.362, 8.254, 0.39], [9.39, 4.471, 1.556], [8.976, 12.783, 11.96], [6.697, 0.82, 6.409]], "Ge": [[0.842, 6.041, 12.644], [11.219, 5.034, 3.326], [8.246, 6.201, 5.547], [6.205, 8.991, 3.665], [7.243, 8.986, 13.272], [3.882, 7.56, 12.325], [5.468, 13.048, 9.472], [0.828, 1.447, 3.293], [7.732, 10.852, 7.089], [6.903, 6.151, 8.896], [8.386, 9.169, 9.048], [1.415, 0.884, 13.779], [13.911, 2.936, 0.226], [5.102, 2.955, 13.655], [12.726, 12.505, 2.05], [13.339, 11.873, 12.507], [7.023, 11.306, 3.462], [9.871, 3.05, 6.777], [2.298, 4.062, 4.524], [8.79, 13.054, 0.462], [1.68, 8.86, 1.654], [2.245, 13.109, 8.149], [1.629, 11.91, 4.53], [12.897, 12.837, 9.606], [5.326, 10.95, 6.455], [11.055, 5.362, 0.066], [4.186, 6.798, 0.732], [4.811, 4.814, 6.176], [5.053, 13.181, 5.529], [12.16, 8.5, 12.181], [3.875, 1.162, 11.197], [6.163, 7.61, 11.478], [8.545, 0.08, 4.922], [12.465, 2.575, 8.879], [10.058, 13.843, 8.196]], "Se": [[4.276, 1.097, 8.824], [9.027, 6.699, 7.757], [10.832, 0.076, 1.402], [12.324, 6.548, 1.676], [8.723, 3.02, 8.868], [8.394, 11.022, 1.511], [11.897, 4.194, 7.218], [5.685, 4.192, 8.271], [0.653, 2.631, 5.41], [9.595, 7.389, 3.969], [5.334, 13.019, 3.203], [3.647, 1.295, 0.828], [2.386, 6.486, 10.868], [2.855, 0.07, 5.867], [12.066, 10.242, 2.48], [4.129, 11.19, 8.581], [0.348, 3.603, 10.002], [2.592, 5.624, 6.325], [5.698, 4.972, 0.932], [13.416, 13.411, 4.158], [5.966, 6.75, 5.388], [3.452, 9.931, 12.369], [1.65, 0.437, 11.423], [4.559, 3.143, 4.529], [8.419, 3.878, 5.087], [7.34, 5.537, 11.163], [13.596, 0.582, 8.0], [4.102, 9.598, 4.949], [0.399, 8.336, 13.398], [12.344, 13.911, 11.694], [7.544, 10.814, 11.637], [4.1, 3.478, 11.596], [12.81, 2.686, 2.305], [11.358, 10.614, 12.983]]}}, "structure_relaxed_by_dft": {"cubic_cell_side_angstrom": 13.949, "positions_angstrom": {"As": [[2.997, 6.987, 2.888], [0.646, 11.263, 6.748], [1.838, 4.551, 0.435], [3.704, 10.43, 0.899], [10.576, 0.901, 5.975], [10.345, 1.742, 9.912], [5.964, 8.379, 9.307], [7.503, 2.266, 13.428], [0.469, 11.029, 10.376], [1.365, 8.936, 6.937], [12.132, 11.154, 6.384], [7.556, 13.122, 8.178], [13.445, 7.885, 8.187], [0.848, 12.402, 0.486], [5.352, 13.247, 12.017], [12.018, 3.579, 12.648], [8.872, 11.625, 5.027], [7.317, 0.705, 1.384], [11.883, 8.682, 6.394], [8.299, 6.594, 2.035], [8.842, 1.544, 3.054], [1.127, 5.394, 2.67], [13.894, 7.969, 5.092], [5.544, 8.859, 1.299], [0.363, 9.8, 3.471], [11.007, 11.554, 8.617], [12.988, 5.276, 11.205], [10.075, 7.042, 12.378], [12.56, 9.504, 9.817], [7.366, 0.652, 11.535], [9.472, 8.244, 0.479], [9.373, 4.427, 1.545], [9.004, 12.679, 11.937], [6.679, 0.784, 6.555]], "Ge": [[0.869, 6.138, 12.712], [11.279, 4.853, 3.272], [8.213, 6.231, 5.61], [6.235, 9.06, 3.75], [7.344, 8.991, 13.403], [3.957, 7.553, 12.435], [5.43, 12.949, 9.519], [0.707, 1.431, 3.219], [7.675, 10.843, 7.095], [6.852, 6.146, 8.957], [8.395, 9.179, 9.037], [1.389, 0.865, 13.797], [13.902, 2.964, 0.169], [5.077, 2.907, 13.69], [12.788, 12.437, 1.949], [13.313, 11.861, 12.472], [7.021, 11.385, 3.429], [9.826, 3.083, 6.696], [2.244, 4.032, 4.497], [8.988, 13.107, 0.458], [1.844, 8.805, 1.681], [2.221, 13.121, 8.176], [1.612, 12.022, 4.428], [12.89, 12.875, 9.556], [5.258, 10.954, 6.461], [11.001, 5.385, 0.034], [4.271, 6.748, 0.824], [4.769, 4.86, 6.165], [5.045, 13.208, 5.578], [12.231, 8.39, 12.092], [3.88, 1.123, 11.24], [6.26, 7.571, 11.622], [8.476, 0.131, 4.972], [12.459, 2.662, 8.852], [10.116, 13.881, 8.163]], "Se": [[4.268, 1.043, 8.874], [8.997, 6.791, 7.85], [11.216, 13.894, 0.948], [12.298, 6.506, 1.693], [8.706, 3.061, 8.824], [8.494, 11.07, 1.547], [11.856, 4.258, 7.182], [5.625, 4.216, 8.265], [0.57, 2.615, 5.345], [9.56, 7.437, 4.01], [5.353, 13.124, 3.214], [3.607, 1.274, 0.886], [2.45, 6.527, 10.943], [2.85, 0.104, 5.912], [12.209, 10.148, 2.38], [3.969, 11.155, 8.542], [0.376, 3.689, 9.948], [2.505, 5.578, 6.32], [5.78, 4.905, 0.938], [13.345, 13.405, 4.103], [5.902, 6.814, 5.422], [3.512, 9.925, 12.489], [1.654, 0.404, 11.448], [4.529, 3.189, 4.498], [8.354, 3.914, 5.007], [7.225, 5.407, 11.184], [13.602, 0.671, 7.994], [4.031, 9.668, 4.87], [0.363, 8.33, 13.6], [12.267, 13.877, 11.657], [7.462, 10.826, 11.744], [4.015, 3.448, 11.661], [12.726, 2.712, 2.217], [11.393, 10.522, 12.946]]}}, "run_times": ["melt and quench on a learned NEP in LAMMPS, and an anneal on PET-MAD-S 1.6, 6 runs (97 to 103 atoms): 1,779 to 1,918 s each on 4 vCPUs (AMD EPYC).", "r²SCAN+rVV10 relaxation in VASP, 6 runs (97 to 103 atoms): 449 to 1,033 s each on 16 vCPUs (AMD EPYC, Intel Xeon).", "r²SCAN response to a field in VASP, 3 runs (97 to 103 atoms): 2,469 to 2,919 s each on 16 vCPUs (AMD EPYC).", "r²SCAN+rVV10 force constants in VASP, 3 runs (97 to 103 atoms): 417 to 787 s each on 16 vCPUs (AMD EPYC, Intel Xeon).", "r²SCAN+rVV10 elastic constants in VASP, 6 runs (97 to 103 atoms): 646 to 1,261 s each on 16 vCPUs (AMD EPYC, Intel Xeon).", "HSE06 levels in VASP, 4 runs (97 to 103 atoms): 203 to 239 s each on 16 vCPUs (AMD EPYC).", "r²SCAN optical spectrum in VASP, 4 runs (97 to 103 atoms): 373 to 829 s each on 16 vCPUs (AMD EPYC, Intel Xeon).", "r²SCAN response to a field in VASP, with no result: 7,789 s on 16 vCPUs (AMD EPYC)."]}